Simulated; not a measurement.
{"formula": "AgSbSe2", "space_group": "Cm", "property": "Bader charges", "method": {"name": "r²SCAN+rVV10, with Bader's analysis of the density", "program": "our DFT code", "known_error": "In our tests on over 100 crystals, our DFT code's and VASP's mean charges of an element differed by 0.01 e in the median, and by about 0.3 e at most, in perchlorates, where our DFT code's match a calculation with all the electrons."}, "notes": ["A Bader charge is not an oxidation state: in a salt it's usually smaller, and in an alloy it also counts how the atoms share the space.", "Our own script averages the atoms' charges, and gives any maximum of the density on a bond between two like atoms of a non-metal or metalloid to those atoms.", "Electrons between the atoms, as in an electride, count as an atom's unless the density has a maximum there.", "The values leave out spin–orbit coupling.", "The remaining notes are on the crystal's structure and ground state.", "r²SCAN+rVV10 puts Cu's and Ag's filled d levels too high, so such a compound's gap is typically 0.6 to 1.1 eV too narrow, and can close."], "caution": "The crystal's structure or ground state is in some doubt; see the notes after the results.", "structure": {"cell": {"a": 5.693, "b": 5.677, "c": 6.043, "beta": 90.83}, "sites": [["Ag", "2a", 0, 0, 0], ["Sb", "2a", 0.4993, 0, 0.4916], ["Se", "2a", 0.4933, 0, 0.0736], ["Se", "2a", 0.9808, 0, 0.5526]], "relaxed_in": "r²SCAN+rVV10", "starting_structure": "a calculated one from the Open Quantum Materials Database"}, "values": {"mean_charges_e": {"Ag": 0.39, "Sb": 0.92, "Se": -0.65}, "mean_basin_volumes_Å3": {"Ag": 20.6, "Sb": 23.2, "Se": 26.9}}, "ground_state": {"method": "r²SCAN+rVV10", "program": "our DFT code", "energy_above_hull_meV_per_atom": 32, "magnetic_order": "none"}, "notes_on_the_results": {"notes": ["The remaining notes are on the crystal's structure and ground state.", "The crystal's relaxation began in space group Cc with 8 atoms in the primitive cell, and ended within 0.03 Å of the higher symmetry of space group Cm.", "The crystal lies 32 meV per atom above another structure of this formula, one built by analogy in space group C2/c."]}, "run_times": {"this_property": ["Our DFT code, r²SCAN+rVV10 single point with Bader charges (4 atoms, 384 k-points): 22 s on 4 vCPUs (Intel Xeon)."]}}